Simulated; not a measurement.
{"formula": "BaMgRhIn3", "space_group": "Pmma", "property": "vacancy", "of": {"defect": "Ba vacancy", "charge": 0}, "method": {"name": "r²SCAN supercell, relaxed in a fixed cell", "program": "dft", "known_error": "In 25 pure metals the vacancy's energy was 0.3 eV from the measured one on average and up to 1.1 eV off; no alloy or metallic compound was checked, and of magnetic compounds only two oxides, whose O vacancies were 0.3 and 0.9 eV too high."}, "notes": ["It is in a supercell of 48 atoms that repeats every 11.8 Å.", "In the compound the chemical potential of Ba is at most its element's, and wherever it is lower, the vacancy costs less by as much."], "values": {"formation_energy_with_its_atom_put_in_its_element_eV": 2.94, "the_same_with_no_atom_moved_eV": 3.1, "element_as": "bcc Ba (space group Im-3m)", "change_of_net_moment_muB": 0.0}, "structure": {"cell": {"a": 8.594, "b": 4.379, "c": 8.027}, "sites": [["Ba", "2e", 0.25, 0, 0.4048], ["Mg", "2a", 0, 0, 0], ["Rh", "2e", 0.25, 0, 0.8183], ["In", "2f", 0.25, 0.5, 0.0538], ["In", "4j", 0.0656, 0.5, 0.7224]], "relaxed_in": "r²SCAN", "starting_structure": "a calculated one, made by putting other elements into a structure from the Materials Project or the Crystallography Open Database and relaxing it with the learned potential PET-OMat"}, "ground_state": {"method": "r²SCAN", "program": "dft", "energy_above_hull_meV_per_atom": 42, "magnetic_order": "none"}, "notes_on_the_results": {"notes": ["Relaxing moves the nearest atoms: 1 Rh by under 0.01 Å; 10 In by 0.10 Å inwards on average; 2 Mg by 0.05 Å inwards.", "A learned potential (PET-OMat) gave DFT its first guess, and found no other low minimum by pushing the atoms around this vacancy."]}, "run_times": {"this_property": ["The learned potential PET-OMat, relaxations of a supercell with a vacancy (47 atoms, 1 defect position): 26 s on 16 vCPUs (Intel Xeon).", "r²SCAN relaxation in a fixed cell, 2 runs (16 k-points): 43 s (47 atoms, 5 steps) and 59 s (48 atoms, 4 steps) on 16 vCPUs (Intel Xeon).", "r²SCAN single point, 5 runs: from 12 s (12 atoms, 500 k-points) to 2.6 min (47 atoms, 5×5×5 k-mesh) on 16 vCPUs (Intel Xeon), summing to 5.4 min.", "r²SCAN single point (12 atoms, 64 k-points): 12 s on 4 vCPUs (Intel Xeon).", "Together these used 2.0 vCPU-hours.", "Its runs, timed or not, include those on the perfect crystal, but not any shared ones behind its element's energy."]}}